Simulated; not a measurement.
{"formula": "RhPt6Ge", "space_group": "Fmmm", "property": "orbital make-up of the electronic states", "method": {"name": "r²SCAN, with Löwdin's projections of the states", "program": "our DFT code", "known_error": "In our tests on 61 crystals, our DFT code and VASP agreed within 0.05 eV on a centre and 1 point on a share nine times in ten, but another choice of orbitals often changes a share by 10 to 60% of itself, and typically moves a centre by 0.1 eV, or by 0.3 for an early metal's d and 0.7 for a metal's p."}, "notes": ["Our DFT code projects the states on free atoms' orbitals, made orthogonal by Löwdin's method, and our own script averages over energy, so counts and shares are approximate.", "A shell's centre is the mean energy of the middle 80% of its filled states, over all its element's atoms, and its marks are the means around their 10% and 90% points. Its count includes its share of the bonds, so a formally empty shell has one too.", "Energies are from the Fermi level, and states are counted down to −12 eV, or −17 for Ge 4s and Ge 4p. A shell may have gaps between its marks, so its centre is a mean and needn't be a level. Weight in a distant band can pull a mark far out, and the centre too.", "Densities of states are of both spins, and are converged to about 5%, except beside narrow peaks and in dips. Those at the Fermi level are averaged over about 0.1 eV, so beside a steep edge they take in its tail.", "The rest of the states lies in shells that aren't named, such as most elements' outer s, or in no orbital, as between the atoms. Most metals' empty p shells aren't projected on, so their neighbours' counts and shares take in part of that weight.", "These states are calculated without spin–orbit coupling, which would split Pt 5d."], "values": {"filled_shells": {"Rh 4d": {"electrons_per_atom": 8.3, "centre_eV": -2.58, "lower_mark_eV": -5.7, "upper_mark_eV": -0.4}, "Pt 5d": {"electrons_per_atom": 8.9, "centre_eV": -3.46, "lower_mark_eV": -6.1, "upper_mark_eV": -0.8}, "Ge 4s": {"electrons_per_atom": 1.5, "centre_eV": -9.34, "lower_mark_eV": -11.2, "upper_mark_eV": -1.7}, "Ge 4p": {"electrons_per_atom": 2.7, "centre_eV": -5.14, "lower_mark_eV": -7.5, "upper_mark_eV": -1.8}}, "states_at_the_fermi_level_per_eV_per_atom": 1.05, "mean_states_per_eV_per_atom_in_ranges_from_the_fermi_level": {"−1.5 to 0 eV": 1.21, "−0.3 to 0 eV": 1.08, "0 to 0.3 eV": 0.92, "0 to 1.5 eV": 0.54}, "shares_at_the_fermi_level_percent": {"Pt 5d": 71, "Rh 4d": 21, "Ge 4s": 2, "Ge 4p": 1, "the rest": 5}, "states_at_the_fermi_level_per_eV_per_atom_of_its_element": {"Rh 4d": 1.79, "Pt 5d": 0.99, "Ge 4s": 0.13, "Ge 4p": 0.11}}, "structure": {"cell": {"a": 5.442, "b": 7.465, "c": 11.896}, "sites": [["Rh", "4a", 0, 0, 0], ["Pt", "8i", 0, 0, 0.2446], ["Pt", "16j", 0.25, 0.25, 0.1201], ["Ge", "4b", 0, 0, 0.5]], "relaxed_in": "r²SCAN", "starting_structure": "a calculated one from the Alexandria database"}, "ground_state": {"method": "r²SCAN", "program": "our DFT code", "energy_above_hull_meV_per_atom": 92, "magnetic_order": "none"}, "notes_on_the_results": {"notes": ["Within 1.5 eV of the Fermi level the density of states, per eV and atom and averaged over about 0.1 eV, is highest (1.51) at −1.15 eV. Within 1.5 eV of the Fermi level it is lowest (0.37) at +0.80 eV."]}, "run_times": {"this_property": ["Our DFT code, r²SCAN single point with density of states (8 atoms, 9×9×9 k-mesh, 16×16×16 k-mesh for the density of states): 28 s on 16 vCPUs (AMD EPYC)."]}}